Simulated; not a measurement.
{"material": "CdCl₂ on SnSe₂, antiparallel", "series": ["One layer on SnSe₂, antiparallel, on a common lattice: the upper layer changes", "CdCl₂ on one layer, antiparallel, on a common lattice: the lower layer changes"], "method": "Plane-wave PAW DFT in VASP, with static nuclei and a dipole correction, for a free-standing stack. It's relaxed in r²SCAN+rVV10 at 380 eV and 12×12 k-points, and again in each of rev-vdW-DF2, optB86b-vdW and LDA, on that method's own lattice. The layers are strained to one lattice, at which their tensions cancel, so there is no moiré. HSE06-D3(BJ) gives single points on the r²SCAN+rVV10 structures, at 350 eV and 9×9 k-points. Levels are generalised Kohn–Sham ones, on the mesh and the lines of symmetry, or for HSE06 on its mesh and at the main method's edges and valleys. Spin–orbit coupling is left out unless it's named, and starts with spin were tried in r²SCAN+rVV10. Each layer's type of structure is assumed, and it may never have been made in that form. The whole upper layer is shifted along the cell's long diagonal, and at each shift only its mean place in the plane is held. Each stacking keeps its symmetry, which in the hollows is threefold. Barriers and stresses are read from a Fourier series through those energies and slopes. Real bilayers switch by moving their walls, so the barrier gives no coercive field. The FFT grids are set by hand, so that compared runs share them, and VASP warns wherever one is under its accurate size.", "definitions": "In the eclipsed stacking the facing anions lie over each other, and the hollow ones are a third and two thirds of the cell's long diagonal from it. A stacking's letters are its planes' sites from the bottom, with capitals for the anions and a space between layers. Two layers are parallel if the sites run the same way from the first plane of each to its second. The binding energy is against the layers alone on the same lattice, per area of one interface, and a spacing is between the facing planes of atoms. The potential's step is the electrostatic potential in the vacuum above less that below, and so is positive where the dipole points up. An electron's vacuum level is that much higher below than above. The polarisation is the dipole per area, which is ε₀ times the step. The moved electrons are those that cross the middle of a gap as the layers are put together.", "known_errors": ["Against measurements, r²SCAN+rVV10's mean absolute error, as a share of their mean, is 16% for the steps of BN's and four dichalcogenides' parallel stacks of 2 to 6 layers (chiefly Wang et al., arXiv:2108.07659, and Cao et al., arXiv:2407.20303; 14 values, mostly too low; 18% in changes between like cases, with 13 of 16 the right way; mark met); 2.8% for a BN bilayer's steps up to 1.7 GPa (arXiv:2609.30491; 5 values, mostly too high; 13% in changes between like cases, with 10 of 10 the right way; mark met); 6% for the splittings at K between the layers of WSe₂ (2 values; 36% in changes between like cases, with 1 of 1 the right way; mark met); 7% for bilayers' shear modes (10 values, mostly too low; 29% in changes between like cases, with 4 of 4 the right way; mark met); 6% for their breathing modes (7 values, mostly too low; 48% in changes between like cases, with 5 of 5 the right way; mark met); 51% for a shear wall's width in WS₂ (Weston et al., arXiv:1911.12664, who don't define it; 1 value, too high; mark missed); 0.3% for hexagonal layers' lattice constants, against their bulk crystals' (11 values, mostly too high; 2.2% in changes between like cases, with 53 of 53 the right way; mark met); 1.6% for the distances between layers' middles, against their bulk crystals' (13 values, mostly too high; 3.4% in changes between like cases, with 67 of 67 the right way; mark met). The marks are our own, and were set beforehand.", "Barriers and binding energies weren't checked against measurements. In an early sample of these bilayers, the bridge's energy differs from the RPA's by 6% (40 cases, and 30% at worst) in r²SCAN+rVV10, and by 77% (40 cases, mostly above, and 124% at worst) in HSE06-D3(BJ). Neither the RPA nor HSE06-D3(BJ) has its own spacings, on which that energy depends steeply.", "The LDA has no long-range dispersion. Its binding energies in an early sample of bilayers differ from r²SCAN+rVV10's by 34% (144 cases, mostly below, and 50% at worst).", "In an early sample, Quantum ESPRESSO differs from VASP by 7% (47 cases, mostly below, and at worst −9.9 against +1.9 mV) in the step, and 11% (56 cases, mostly below, and 18% at worst) in the bridge's energy. Each such percentage is the sum of the differences' sizes over the sum of the values'. A later case can differ by more than the sample's worst.", "A Janus layer's own step differs between the codes through Quantum ESPRESSO's potentials, which were made for PBE. In one MoSSe layer its step is 11% under VASP's with PseudoDojo's and 5% over with SG15's, while harder potentials move VASP's by under 2%.", "Band edges and gaps weren't checked against measurements. These methods' gaps, HSE06's included, are usually under a free layer's quasiparticle gap."], "layers_from_the_bottom": [{"layer": "SnSe₂", "structure": "octahedral (T)", "r²SCAN+rVV10": {"own_lattice_constant_A": 3.816, "strain_percent": -0.03, "size_of_its_own_step_V": 0.0}}, {"layer": "CdCl₂", "structure": "octahedral (T)", "r²SCAN+rVV10": {"own_lattice_constant_A": 3.812, "strain_percent": 0.06, "size_of_its_own_step_V": 0.0}}], "symmetry": "The two hollow stackings aren't related by symmetry, so they can differ in energy, and their dipoles needn't be opposite.", "lattice_constant_A": {"r²SCAN+rVV10": 3.815, "rev-vdW-DF2": 3.836, "optB86b-vdW": 3.827, "LDA": 3.763}, "binding_energy_in_the_lower_hollow_meV_per_A2": {"r²SCAN+rVV10": 12.92, "LDA": 8.1}, "stackings": {"first hollow": {"sites": "AbC AcB", "spacing_A": {"r²SCAN+rVV10": 3.132, "rev-vdW-DF2": 3.078, "optB86b-vdW": 3.078, "LDA": 2.954}, "potential's_step_mV": {"r²SCAN+rVV10": 64.6, "rev-vdW-DF2": 75.1, "optB86b-vdW": 75.3, "LDA": 106.1, "HSE06-D3(BJ)": 60.1}, "upward_force_left_on_the_upper_layer_eV_per_A_per_cell": {"HSE06-D3(BJ)": -0.054}, "electrons_moved_up_1e12_per_cm2": {"r²SCAN+rVV10": [-1.9]}, "shear_mode_of_rigid_layers_per_cm": {"r²SCAN+rVV10": 14.9, "rev-vdW-DF2": 14.7, "optB86b-vdW": 15.0, "LDA": 15.4}, "breathing_mode_of_rigid_layers_per_cm": {"r²SCAN+rVV10": 28.8, "rev-vdW-DF2": 28.7, "optB86b-vdW": 29.0, "LDA": 29.6}, "gap_eV": {"r²SCAN+rVV10": 1.115, "rev-vdW-DF2": 0.714, "rev-vdW-DF2 with spin–orbit coupling": 0.665, "optB86b-vdW": 0.727, "LDA": 0.704, "HSE06": 1.487}, "valence_and_conduction_edges_against_the_vacuum_above_eV": {"r²SCAN+rVV10": [-6.276, -5.161], "rev-vdW-DF2": [-6.082, -5.368], "rev-vdW-DF2 with spin–orbit coupling": [-6.017, -5.352], "optB86b-vdW": [-6.029, -5.302], "LDA": [-5.993, -5.29], "HSE06": [-6.482, -4.995]}, "their_places": {"r²SCAN+rVV10": ["0.25 of the way from Γ to M, with 100% and 0% on the layers from the bottom", "M, with 99% and 1% on the layers from the bottom"], "rev-vdW-DF2 with spin–orbit coupling": ["Γ, with 100% and 0% on the layers from the bottom", "M, with 98% and 2% on the layers from the bottom"], "HSE06": ["0.25 of the way from Γ to M, with 100% and 0% on the layers from the bottom", "M, with 99% and 1% on the layers from the bottom"]}}, "second hollow": {"sites": "AbC BaC", "energy_over_the_first_hollow_meV_per_cell": {"r²SCAN+rVV10": 1.5, "rev-vdW-DF2": 0.39, "optB86b-vdW": 0.56, "LDA": 1.84, "HSE06-D3(BJ)": 0.64}, "spacing_A": {"r²SCAN+rVV10": 3.13, "rev-vdW-DF2": 3.068, "optB86b-vdW": 3.07, "LDA": 2.941}, "potential's_step_mV": {"r²SCAN+rVV10": 71.7, "rev-vdW-DF2": 66.3, "optB86b-vdW": 67.5, "LDA": 98.8, "HSE06-D3(BJ)": 68.0}, "upward_force_left_on_the_upper_layer_eV_per_A_per_cell": {"HSE06-D3(BJ)": -0.055}, "electrons_moved_up_1e12_per_cm2": {"r²SCAN+rVV10": [-1.9]}, "shear_mode_of_rigid_layers_per_cm": {"r²SCAN+rVV10": 14.7, "rev-vdW-DF2": 14.9, "optB86b-vdW": 15.1, "LDA": 15.6}, "breathing_mode_of_rigid_layers_per_cm": {"r²SCAN+rVV10": 28.4, "rev-vdW-DF2": 28.2, "optB86b-vdW": 28.5, "LDA": 28.9}, "gap_eV": {"r²SCAN+rVV10": 1.088, "rev-vdW-DF2": 0.682, "rev-vdW-DF2 with spin–orbit coupling": 0.634, "optB86b-vdW": 0.696, "LDA": 0.662, "HSE06": 1.464}, "valence_and_conduction_edges_against_the_vacuum_above_eV": {"r²SCAN+rVV10": [-6.269, -5.181], "rev-vdW-DF2": [-6.09, -5.408], "rev-vdW-DF2 with spin–orbit coupling": [-6.026, -5.392], "optB86b-vdW": [-6.036, -5.34], "LDA": [-6.0, -5.338], "HSE06": [-6.474, -5.01]}, "their_places": {"r²SCAN+rVV10": ["0.25 of the way from Γ to M, with 100% and 0% on the layers from the bottom", "M, with 99% and 1% on the layers from the bottom"], "rev-vdW-DF2 with spin–orbit coupling": ["Γ, with 100% and 0% on the layers from the bottom", "M, with 99% and 1% on the layers from the bottom"], "HSE06": ["0.25 of the way from Γ to M, with 100% and 0% on the layers from the bottom", "M, with 99% and 1% on the layers from the bottom"]}}, "bridge": {"sites": "midway between the hollows", "energy_over_the_first_hollow_meV_per_cell": {"r²SCAN+rVV10": 14.18, "LDA": 13.93, "HSE06-D3(BJ)": 18.14}, "spacing_A": {"r²SCAN+rVV10": 3.247, "LDA": 3.079}, "potential's_step_mV": {"r²SCAN+rVV10": 59.6, "LDA": 92.4, "HSE06-D3(BJ)": 57.5}, "upward_force_left_on_the_upper_layer_eV_per_A_per_cell": {"HSE06-D3(BJ)": -0.052}}, "eclipsed": {"sites": "AbC CbA", "energy_over_the_first_hollow_meV_per_cell": {"r²SCAN+rVV10": 63.29, "optB86b-vdW": 66.16, "LDA": 53.35, "HSE06-D3(BJ)": 86.52}, "spacing_A": {"r²SCAN+rVV10": 3.789, "rev-vdW-DF2": 3.722, "optB86b-vdW": 3.71, "LDA": 3.655}, "potential's_step_mV": {"r²SCAN+rVV10": 31.9, "rev-vdW-DF2": 42.7, "optB86b-vdW": 47.6, "LDA": 49.2, "HSE06-D3(BJ)": 38.7}, "upward_force_left_on_the_upper_layer_eV_per_A_per_cell": {"HSE06-D3(BJ)": -0.049}}}, "sliding_between_the_hollows": {"change_in_the_step_from_the_first_to_the_second_mV": {"r²SCAN+rVV10": 7.1, "rev-vdW-DF2": -8.8, "optB86b-vdW": -7.7, "LDA": -7.3, "HSE06-D3(BJ)": 7.9}, "half_the_change_in_polarisation_pC_per_m": {"r²SCAN+rVV10": 0.031, "rev-vdW-DF2": 0.039, "optB86b-vdW": 0.034, "LDA": 0.032, "HSE06-D3(BJ)": 0.035}, "methods_agree_on_that_change's_sign": "no", "methods_agree_on_the_lower_hollow": "yes", "barrier_from_the_lower_hollow_meV_per_cell": {"r²SCAN+rVV10": 14.19, "LDA": 13.98}, "barrier_from_the_lower_hollow_meV_per_A2": {"r²SCAN+rVV10": 1.126, "LDA": 1.14}, "barrier_from_the_higher_hollow_meV_per_cell": {"r²SCAN+rVV10": 12.68, "LDA": 12.14}, "largest_shear_stress_out_of_the_lower_hollow_MPa": {"r²SCAN+rVV10": 250.0, "optB86b-vdW": 248.0, "LDA": 256.0}}, "r²SCAN+rVV10_along_the_long_diagonal": {"shift_from_the_eclipsed_stacking_A": [0.0, 1.101, 2.202, 2.753, 3.304, 3.854, 4.405, 5.506], "energy_meV_per_cell": [63.29, 40.61, 0.0, 7.87, 14.18, 9.06, 1.5, 41.12], "spacing_A": [3.789, 3.516, 3.132, 3.198, 3.247, 3.198, 3.13, 3.52], "potential's_step_mV": [31.9, 43.6, 64.6, 61.5, 59.6, 64.9, 71.7, 44.9]}, "r²SCAN+rVV10_structure_in_the_first_hollow": {"cell_A": [[3.3035, -1.9073, 0.0], [3.3035, 1.9073, 0.0], [0.0, 0.0, 24.0]], "fractional_positions": {"Se": "0.0000 0.0000 0.3085; 0.6667 0.6667 0.4402", "Sn": "0.3333 0.3333 0.3743", "Cl": "0.0000 0.0000 0.5707; 0.3333 0.3333 0.6914", "Cd": "0.6667 0.6667 0.6310"}}, "run_times": ["r²SCAN+rVV10 relaxation in VASP, 15 runs (3 to 6 atoms): 30 to 803 s each on 8 vCPUs (AMD EPYC, Intel Xeon).", "r²SCAN+rVV10 relaxation in VASP, 6 runs (6 atoms): 472 to 975 s each on 16 vCPUs (AMD EPYC, Intel Xeon).", "r²SCAN+rVV10 single point and bands in VASP, 2 runs (6 atoms): 165 to 235 s each on 16 vCPUs (AMD EPYC).", "r²SCAN+rVV10 single points in VASP, 2 runs (6 atoms): 574 to 580 s each on 8 vCPUs (Intel Xeon).", "rev-vdW-DF2 relaxation in VASP, 18 runs (3 to 6 atoms): 31 to 413 s each on 8 vCPUs (AMD EPYC, Intel Xeon).", "rev-vdW-DF2 single point and bands in VASP, 2 runs (6 atoms): 163 to 224 s each on 8 vCPUs (AMD EPYC).", "rev-vdW-DF2 single point and bands with spin–orbit coupling in VASP, 2 runs (6 atoms): 372 to 380 s each on 16 vCPUs (AMD EPYC).", "rev-vdW-DF2 single points in VASP, 2 runs (6 atoms): 345 to 369 s each on 8 vCPUs (AMD EPYC).", "optB86b-vdW relaxation in VASP, 18 runs (3 to 6 atoms): 31 to 500 s each on 8 vCPUs (AMD EPYC, Intel Xeon).", "optB86b-vdW single point and bands in VASP, 2 runs (6 atoms): 206 to 207 s each on 8 vCPUs (AMD EPYC).", "optB86b-vdW single points in VASP, 2 runs (6 atoms): 316 to 346 s each on 8 vCPUs (AMD EPYC).", "LDA relaxation in VASP, 18 runs (3 to 6 atoms): 16 to 483 s each on 8 vCPUs (AMD EPYC, Intel Xeon).", "LDA single point and bands in VASP, 2 runs (6 atoms): 154 to 176 s each on 8 vCPUs (AMD EPYC).", "LDA single points in VASP, 2 runs (6 atoms): 143 to 248 s each on 8 vCPUs (AMD EPYC, Intel Xeon).", "HSE06-D3(BJ) single point in VASP, 4 runs (6 atoms): 1,188 to 2,380 s each on 32 vCPUs (AMD EPYC).", "r²SCAN+rVV10 single points with spin in VASP, 2 runs (6 atoms): 369 to 441 s each on 8 vCPUs (AMD EPYC, Intel Xeon).", "r²SCAN+rVV10 single points of the layers, together and alone, in VASP, 2 runs (6 atoms): 186 to 274 s each on 8 vCPUs (AMD EPYC)."]}